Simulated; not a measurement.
{"formula": "GaV2O5", "space_group": "P-1", "property": "electric field gradients and quadrupole couplings", "method": {"name": "r²SCAN+U (U = 1 eV on V)", "program": "dft", "known_error": "In our tests on 74 crystals, none a known magnet or with a U, 83 quadrupole couplings lay typically 10% from the measured ones, but small ones can be far off, and in four salts with nearly degenerate d orbitals Fe's Mössbauer splittings were mostly 1.6 to 3 times too large."}, "notes": ["The gradients are for atoms at rest. Vzz is the tensor's principal value of largest size. A coupling is the size of eQVzz/h, for the isotope's tabulated quadrupole moment Q (Stone, IAEA, INDC(NDS)-0833, 2021). A site's number counts its element's sites in the structure's order.", "The gradients are those of the magnetic state, whose order, uneven filling of the orbitals or slight distortion can give a site a gradient or an asymmetry that the structure's symmetry forbids. Where it makes a site's atoms differ, the largest is given. An NQR line leaves out the hyperfine field of that order, which would split it.", "The remaining notes are on the crystal's structure and ground state.", "In our tests on oxides, the gap in r²SCAN with a U missed measured ones by 0.5 eV on average, and was about as often too wide as too narrow.", "r²SCAN+U can choose the wrong magnetic order, or give one to a crystal that really has none."], "caution": "Some of these results are doubtful; see the notes after them.", "values": {"sites": {"Ga1": {"Vzz_1e21_V_per_m2": 4.07, "asymmetry": 0.99, "isotope": "69Ga", "quadrupole_coupling_size_MHz": 16.8, "highest_NQR_line_MHz": 9.7}, "Ga2": {"Vzz_1e21_V_per_m2": 2.83, "asymmetry": 0.1, "Vzz_axis": "at 84° to its shortest bond (to O)", "isotope": "69Ga", "quadrupole_coupling_size_MHz": 11.7, "highest_NQR_line_MHz": 5.86}, "Ga3": {"Vzz_1e21_V_per_m2": -4.76, "asymmetry": 0.74, "Vzz_axis": "along a", "isotope": "69Ga", "quadrupole_coupling_size_MHz": 19.7, "highest_NQR_line_MHz": 10.7}, "V1": {"Vzz_1e21_V_per_m2": 5.23, "asymmetry": 0.65, "isotope": "51V", "quadrupole_coupling_size_MHz": 6.58, "highest_NQR_line_MHz": 1.35}, "V2": {"Vzz_1e21_V_per_m2": 5.28, "asymmetry": 0.45, "isotope": "51V", "quadrupole_coupling_size_MHz": 6.64, "highest_NQR_line_MHz": 1.39}, "V3": {"Vzz_1e21_V_per_m2": 5.81, "asymmetry": 0.07, "isotope": "51V", "quadrupole_coupling_size_MHz": 7.31, "highest_NQR_line_MHz": 1.57}, "V4": {"Vzz_1e21_V_per_m2": 6.77, "asymmetry": 0.18, "isotope": "51V", "quadrupole_coupling_size_MHz": 8.51, "highest_NQR_line_MHz": 1.82}, "V5": {"Vzz_1e21_V_per_m2": -6.93, "asymmetry": 0.11, "isotope": "51V", "quadrupole_coupling_size_MHz": 8.71, "highest_NQR_line_MHz": 1.86}, "V6": {"Vzz_1e21_V_per_m2": 6.26, "asymmetry": 0.16, "isotope": "51V", "quadrupole_coupling_size_MHz": 7.88, "highest_NQR_line_MHz": 1.68}, "V7": {"Vzz_1e21_V_per_m2": -6.68, "asymmetry": 0.76, "isotope": "51V", "quadrupole_coupling_size_MHz": 8.39, "highest_NQR_line_MHz": 1.69}, "O1": {"Vzz_1e21_V_per_m2": -3.1, "asymmetry": 0.9, "isotope": "17O", "quadrupole_coupling_size_MHz": 1.92, "highest_NQR_line_MHz": 0.517}, "O2": {"Vzz_1e21_V_per_m2": 3.4, "asymmetry": 0.19, "isotope": "17O", "quadrupole_coupling_size_MHz": 2.1, "highest_NQR_line_MHz": 0.627}, "O3": {"Vzz_1e21_V_per_m2": 4.0, "asymmetry": 0.71, "isotope": "17O", "quadrupole_coupling_size_MHz": 2.47, "highest_NQR_line_MHz": 0.686}, "O4": {"Vzz_1e21_V_per_m2": 1.9, "asymmetry": 0.97, "isotope": "17O", "quadrupole_coupling_size_MHz": 1.18, "highest_NQR_line_MHz": 0.313}, "O5": {"Vzz_1e21_V_per_m2": -9.33, "asymmetry": 0.18, "isotope": "17O", "quadrupole_coupling_size_MHz": 5.78, "highest_NQR_line_MHz": 1.72}, "O6": {"Vzz_1e21_V_per_m2": -2.49, "asymmetry": 0.4, "isotope": "17O", "quadrupole_coupling_size_MHz": 1.54, "highest_NQR_line_MHz": 0.449}, "O7": {"Vzz_1e21_V_per_m2": -1.43, "asymmetry": 0.56, "isotope": "17O", "quadrupole_coupling_size_MHz": 0.888, "highest_NQR_line_MHz": 0.253}, "O8": {"Vzz_1e21_V_per_m2": -4.91, "asymmetry": 0.04, "isotope": "17O", "quadrupole_coupling_size_MHz": 3.04, "highest_NQR_line_MHz": 0.911}, "O9": {"Vzz_1e21_V_per_m2": -1.24, "asymmetry": 0.73, "isotope": "17O", "quadrupole_coupling_size_MHz": 0.767, "highest_NQR_line_MHz": 0.212}, "O10": {"Vzz_1e21_V_per_m2": -3.88, "asymmetry": 0.38, "isotope": "17O", "quadrupole_coupling_size_MHz": 2.4, "highest_NQR_line_MHz": 0.701}, "O11": {"Vzz_1e21_V_per_m2": -8.5, "asymmetry": 0.3, "isotope": "17O", "quadrupole_coupling_size_MHz": 5.26, "highest_NQR_line_MHz": 1.55}, "O12": {"Vzz_1e21_V_per_m2": -1.83, "asymmetry": 0.99, "isotope": "17O", "quadrupole_coupling_size_MHz": 1.14, "highest_NQR_line_MHz": 0.301}, "O13": {"Vzz_1e21_V_per_m2": 4.82, "asymmetry": 0.25, "isotope": "17O", "quadrupole_coupling_size_MHz": 2.99, "highest_NQR_line_MHz": 0.885}, "O14": {"Vzz_1e21_V_per_m2": 3.35, "asymmetry": 0.23, "isotope": "17O", "quadrupole_coupling_size_MHz": 2.08, "highest_NQR_line_MHz": 0.616}, "O15": {"Vzz_1e21_V_per_m2": -2.72, "asymmetry": 0.94, "isotope": "17O", "quadrupole_coupling_size_MHz": 1.69, "highest_NQR_line_MHz": 0.45}}}, "structure": {"cell": {"a": 6.036, "b": 8.994, "c": 9.776, "alpha": 95.12, "beta": 107.92, "gamma": 99.58}, "sites": [["Ga", "2i", 0.0603, 0.6882, 0.2778], ["Ga", "2i", 0.21, 0.6188, 0.613], ["Ga", "2i", 0.4363, 0.3094, 0.7227], ["V", "1a", 0, 0, 0], ["V", "1d", 0.5, 0, 0], ["V", "2i", 0.0665, 0.9663, 0.65], ["V", "2i", 0.1379, 0.6469, 0.9495], ["V", "2i", 0.2958, 0.3794, 0.3858], ["V", "2i", 0.3645, 0.3533, 0.052], ["V", "2i", 0.4305, 0.0258, 0.3465], ["O", "2i", 0.0012, 0.2378, 0.3883], ["O", "2i", 0.0596, 0.4005, 0.9184], ["O", "2i", 0.0818, 0.5415, 0.3992], ["O", "2i", 0.1081, 0.0226, 0.2137], ["O", "2i", 0.1466, 0.198, 0.6972], ["O", "2i", 0.1817, 0.3778, 0.1805], ["O", "2i", 0.2069, 0.8454, 0.9918], ["O", "2i", 0.238, 0.001, 0.4999], ["O", "2i", 0.294, 0.1545, 0.012], ["O", "2i", 0.3153, 0.6255, 0.8201], ["O", "2i", 0.3519, 0.7991, 0.3048], ["O", "2i", 0.3833, 0.9784, 0.7869], ["O", "2i", 0.4081, 0.4565, 0.6017], ["O", "2i", 0.4419, 0.6001, 0.0818], ["O", "2i", 0.4895, 0.7538, 0.6079]], "relaxed_in": "r²SCAN+U (U = 1 eV on V)", "starting_structure": "a calculated one from the Materials Project"}, "ground_state": {"method": "r²SCAN+U", "program": "dft", "energy_above_hull_meV_per_atom": 1, "magnetic_order": "antiferromagnetic"}, "notes_on_the_results": {"notes": ["By Löwdin's projections, Ga1's p orbital along the axis of Vzz holds 0.42 electrons, and the two across it 0.43 each on average; Ga2's p orbital along the axis of Vzz holds 0.43 electrons, and the two across it 0.44 each on average; Ga3's p orbital along the axis of Vzz holds 0.43 electrons, and the two across it 0.43 each on average. These counts move charge from anions to cations, so they compare only between sites with like neighbours, and to about 0.03 electron. In our tests an imbalance of under 0.2 electron followed the gradient poorly.", "Where the asymmetry is near 1, Vzz's sign and axis say little.", "The remaining notes are on the crystal's structure and ground state.", "The electrons with a U may settle in several states, and this is the lowest that a search found in this cell."]}, "run_times": {"this_property": ["r²SCAN+U single point with electric field gradients (96 atoms, 96 k-points, spin-polarised): 31 min on 32 vCPUs (AMD EPYC).", "r²SCAN+U single point (96 atoms, 96 k-points, spin-polarised): 18 min on 32 vCPUs (Intel Xeon).", "Together these used 26 vCPU-hours."]}}